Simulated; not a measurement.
{"formula": "Hf5Zn", "space_group": "P4/mmm", "property": "orbital make-up of the electronic states", "method": {"name": "r²SCAN, with Löwdin's projections of the states", "program": "our DFT code", "known_error": "In our tests on 61 crystals, our DFT code and VASP agreed within 0.05 eV on a centre and 1 point on a share nine times in ten, but another choice of orbitals often changes a share by 10 to 60% of itself, and typically moves a centre by 0.1 eV, or by 0.3 for an early metal's d and 0.7 for a metal's p."}, "notes": ["Our DFT code projects the states on free atoms' orbitals, made orthogonal by Löwdin's method, and our own script averages over energy, so counts and shares are approximate.", "A shell's centre is the mean energy of the middle 80% of its filled states, over all its element's atoms, and its marks are the means around their 10% and 90% points. Its count includes its share of the bonds, so a formally empty shell has one too.", "In our tests against measurement (in arXiv:1505.05245 and arXiv:2007.11150), r²SCAN put the d states of Zn and Cd 1.6 to 3.2 eV too high.", "Energies are from the Fermi level, and states are counted down to −17 eV. A shell may have gaps between its marks, so its centre is a mean and needn't be a level. Weight in a distant band can pull a mark far out, and the centre too.", "Densities of states are of both spins, and are converged to about 5%, except beside narrow peaks and in dips. Those at the Fermi level are averaged over about 0.1 eV, so beside a steep edge they take in its tail.", "The rest of the states lies in shells that aren't named, such as most elements' outer s, or in no orbital, as between the atoms. Most metals' empty p shells aren't projected on, so their neighbours' counts and shares take in part of that weight.", "These states are calculated without spin–orbit coupling, which would split Hf 5d."], "structure": {"cell": {"a": 3.191, "c": 12.372}, "sites": [["Hf", "1a", 0, 0, 0], ["Hf", "2g", 0, 0, 0.3551], ["Hf", "2h", 0.5, 0.5, 0.1821], ["Zn", "1d", 0.5, 0.5, 0.5]], "relaxed_in": "r²SCAN", "starting_structure": "a calculated one from the Alexandria database"}, "values": {"filled_shells": {"Hf 5d": {"electrons_per_atom": 3.1, "centre_eV": -1.63, "lower_mark_eV": -3.7, "upper_mark_eV": -0.3}, "Zn 3d": {"electrons_per_atom": 9.9, "centre_eV": -7.42, "lower_mark_eV": -7.6, "upper_mark_eV": -7.2}}, "states_at_the_fermi_level_per_eV_per_atom": 1.12, "mean_states_per_eV_per_atom_in_ranges_from_the_fermi_level": {"−1.5 to 0 eV": 1.01, "−0.3 to 0 eV": 1.04, "0 to 0.3 eV": 1.01, "0 to 1.5 eV": 0.85}, "shares_at_the_fermi_level_percent": {"Hf 5d": 81, "the rest": 18}, "states_at_the_fermi_level_per_eV_per_atom_of_its_element": {"Hf 5d": 1.1, "Zn 3d": 0.016}}, "ground_state": {"method": "r²SCAN", "program": "our DFT code", "energy_above_hull_meV_per_atom": 49, "magnetic_order": "none"}, "notes_on_the_results": {"notes": ["Within 1.5 eV of the Fermi level the density of states, per eV and atom and averaged over about 0.1 eV, is highest (1.13) at −0.05 eV. Within 1.5 eV of the Fermi level it is lowest (0.65) at +1.00 eV."]}, "run_times": {"this_property": ["Our DFT code, r²SCAN single point with density of states (6 atoms, 363 k-points, 2,646-point k-mesh for the density of states): 46 s on 4 vCPUs (AMD EPYC)."]}}